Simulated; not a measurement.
{"formula": "ZnS", "space_group": "P6_3mc", "property": "point defect", "of": {"defect": "interstitial H"}, "method": {"name": "HSE06 supercell at one k-point, with the atoms relaxed from where r²SCAN left them after a search in PBEsol, and corrected for its size, with r²SCAN's changes of energy in a larger supercell of 96 atoms", "program": "VASP 6.6.1, with our DFT code for the band gap and the permittivities, and pydefect 0.10.1 for the correction", "known_error": "Hydrogen's levels were 0.09 eV from measured ones on average in eight semiconductors, though in wide gaps it came out deep where a shallow state is also seen; those tests had no larger supercell and no relaxation in the hybrid."}, "notes": ["Charges from +1 to −1 were calculated, in a supercell of 48 atoms whose images lie 9.8 Å apart. There, at one mean-value k-point, away from Γ, VASP relaxed 14 defect structures with PBEsol, and then, with r²SCAN, the best at each charge that the defect held. A relaxation stops, often at its first step in the second functional, once it is predicted to gain under 4 meV more in the first or 8 meV in the second, and that gain is counted. One that runs out of steps may have up to 50 meV left. The size correction (after Kumagai and Oba) uses a static permittivity of 8.2 to 8.8 by axis.", "Only the nearest neighbours are listed, so longer bonds may be left out.", "The remaining notes are on the crystal's structure and ground state.", "The gap in r²SCAN is typically 20 to 30% too narrow, by our tests."], "caution": "Some of these results are doubtful; see the notes after them.", "structure": {"cell": {"a": 3.806, "c": 6.245}, "sites": [["Zn", "2b", "1/3", "2/3", 0], ["S", "2b", "1/3", "2/3", 0.3743]], "relaxed_in": "r²SCAN", "starting_structure": "a measured one from the Crystallography Open Database"}, "values": {"host_band_gap_eV": 3.44, "stable_charges": [1, -1], "transition_levels": [{"charges": "+1/-1", "above_valence_band_eV": 2.23, "below_conduction_band_eV": 1.21}]}, "ground_state": {"method": "r²SCAN", "program": "our DFT code", "energy_above_hull_meV_per_atom": 0, "magnetic_order": "none"}, "notes_on_the_results": {"notes": ["VASP then relaxed the perfect cell and three of the defect's structures in HSE06, on the same lattice. The perfect cell's atoms hardly moved. The valence-band top is the perfect cell's highest level, moved by r²SCAN's step from its k-point to the true top, and the gap of 3.4 eV is HSE06's by our DFT code.", "With r²SCAN, VASP also relaxed the states that are stable or nearly so in a larger supercell, of 96 atoms whose images lie 12.5 Å apart, and corrected them likewise. That changed their energies by +0.03 eV at +1, −0.01 eV at 0 and +0.04 eV at −1. HSE06 wasn't run in that cell, and its energies at those charges are given the same changes.", "As the Fermi level rises through the gap, the defect's charge goes from +1 to −1. (+1/−1) lies 2.23 eV above the valence-band top and 1.21 eV below the conduction-band bottom. It takes more than one electron at once (negative U), and there the charge 0 lies 0.41 eV higher.", "Counting from the valence-band top, the study from r²SCAN's energies, in the same gap, has (+1/−1) at 2.15 eV.", "At a charge of +1, it has 1 S at 1.33 Å, and one Zn atom has moved 0.9 Å away from it. At a charge of −1, it has 2 Zn at 1.80 Å.", "The defect's own relaxation in HSE06 gained 0.03 eV at +1, 0.05 eV at 0 and 0.03 eV at −1.", "From H₂ gas at 1000 K and 1 bar, whatever else that would form, H⁺ costs 0.47 eV with the Fermi level at the valence-band top.", "The following capture's numbers are only for information, and aren't settled, since one of its two states isn't counted as stable. At a charge of −1 the defect can capture a hole from the valence-band top, which frees 1.82 eV. The atoms then move, by 6.2 amu^½ Å in mass-weighted distance, and give 0.91 eV to phonons, so the emission peaks at 0.90 eV. Of that relaxation, 0.13 eV is the correction for the cell's size, mostly for the ions' polarisation beyond it. The motion and its forces are only those within the cell. By the forces that set off that motion, the phonons' mean energy is 23 meV, and so the Huang–Rhys factor is 40. That makes the band 0.34 eV wide at half its height in the cold, and 0.53 eV at 300 K. The two states' parabolas cross 0.22 eV up, which is the classical barrier to capture without light. Any error in HSE06's gap passes into these energies. This capture is at the level (0/−1), 1.82 eV above the valence-band top and 1.62 eV below the conduction-band bottom. That isn't among the levels above, since the state at a charge of 0 misses being stable by 0.41 eV where it comes nearest. In that state, with one unpaired electron and 60% of the atoms' spin on one H, it has 3 Zn at 2.24 to 2.47 Å and 3 S at 2.55 to 2.68 Å.", "HSE06 often makes so wide a gap too narrow, by a few tenths of an eV or, in the widest, by over 2 eV, so levels may lie further from one edge or both than is given, and one just inside the true gap may be missed.", "Another form of this crystal is 3 meV per atom lower, so this one may be unstable to a distortion that this supercell can't hold."]}, "run_times": {"this_property": ["Our DFT code, r²SCAN single point (4 atoms, 144 k-points): 4 s on 4 vCPUs (Intel Xeon 6975P-C).", "Our DFT code, HSE06 single point (4 atoms, 144 k-points): 5 s on 16 vCPUs (AMD EPYC).", "Our DFT code, r²SCAN single point with band energies (4 atoms, 320 k-points, bands at 4 k-points): 2 s on 4 vCPUs (AMD EPYC 9R45).", "Our DFT code, r²SCAN DFPT Γ-point phonons, permittivity and Born charges with their ground state (4 atoms, 245 k-points, further k-points of its own for the field's response): 39 s on 4 vCPUs (Intel Xeon Platinum 8488C).", "pydefect, finite-size charge corrections, 18 runs: 2 to 3 s each on 4 vCPUs (AMD EPYC), summing to 40 s.", "Its runs, timed or not, include those on the perfect crystal, and the semilocal search for the defect's structures."]}}